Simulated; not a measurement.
{"material": "amorphous SiO₂/largely crystalline HfO₂ with an oxide layer of 50% Ag and 50% Sn", "family": "dipole layers between amorphous silica and largely crystalline hafnia", "design": {"dopant": "Ag", "codopant": "Sn", "share": 50}, "added_cations_1e14_per_cm2": {"Ag": 3.63, "Sn": 3.63}, "method": "Learned potentials made this structure. NEP89 quenched the two films, and PET-MAD relaxed them, and then, with every mass set to 25 u, melted the middle of the stack at 5000 K, held it at 3200 K for 4.5 ps, cooled it to 1400 K in 9 ps and then to 100 K, and relaxed it. r²SCAN at 500 eV (PAW, Γ point, dipole correction) then relaxed it for up to 12 steps, towards 0.12 eV/Å. Atoms tagged 0 stayed where the potentials put them, and those tagged 2 moved as one body. The undoped stacks' and crystalline oxides' values were calculated beforehand in the DFT code, with the same PAW files. A threshold shift is the vacuum step of a blank, which is the same stack with a layer of HfO₂, less this stack's.", "check_against_measurements": "This method missed its check: for six elements, differences between mean shifts were 0.32 V off, where 0.25 was allowed and predicting no change gives 0.44. That supports a large change's direction, and not its size. The other quantities are unchecked. No measured shift was compared for Ag. No measured shift was compared for Sn.", "limits": "There is no silicon channel, gate metal or fixed charge, and the layer was put at the interface by hand. The potentials have no explicit long-range electrostatics. PET-MAD's energies favour large dipoles more than r²SCAN's do, so it probably exaggerates differences between layers. The slab's free faces can set its gap. The melt's height is fixed by an assumed volume for each oxide, which the added thickness mostly repeats.", "note": "This is one small glass. Its step scatters from glass to glass by 0.6 to 1.2 V, depending on the layer, so only the mean of many is a prediction. A state's shares are as the DFT code divides it among the atoms, and another division would give other shares.", "zero_of_the_shifts": "The blank only adds HfO₂ to HfO₂, which should shift nothing, yet its vacuum step lies 0.26 ± 0.05 V from that of the stack with no layer, for an unknown cause. So the zero of these shifts is unsure by about that much, and those from the blank were mostly more negative than the measured ones.", "threshold_shift_of_all_cells_V": {"mean": -0.548, "standard_error": 0.089, "cells": 108, "mean_from_the_stack_with_no_layer": -0.274}, "r2SCAN": {"vacuum_step_hafnia_less_silica_eV": -1.949, "slab_gap_eV": 2.404, "highest_filled_state_shares": {"O": 0.36, "Si": 0.02, "Hf": 0.0, "Ag": 0.61, "Sn": 0.0}, "lowest_empty_state_shares": {"O": 0.49, "Si": 0.04, "Hf": 0.04, "Ag": 0.3, "Sn": 0.13}, "threshold_shift_V": 0.98, "largest_force_left_eV_per_angstrom": 0.09, "dopants": {"Ag": {"effective_coordination_number": 2.41, "oxygen_bond_angstrom": 2.218, "share_of_its_oxygens_on_Si": 0.86, "share_of_its_oxygens_on_Hf": 0.29}, "Sn": {"effective_coordination_number": 4.51, "oxygen_bond_angstrom": 1.991, "share_of_its_oxygens_on_Si": 0.58, "share_of_its_oxygens_on_Hf": 0.58}}, "Si_O_Si_bridges": 41, "oxygens_on_one_Si": 15, "O_O_bonds": 0}, "structure_from_the_learned_potentials": {"cell_angstrom": [10.5, 10.5, 29.0], "elements": "O O O Si O O Si O O Si Si Si O O Si Si O Si O Si O Si Si Si O O Si O Si O O O Si Si O O Si O O Si O O Si O O O O O O O O O O Si O Si Si O O Si O O O O O O O O Si O O O O Hf Hf O O O O O O O O Hf Hf O O Hf O O O Hf O O O O Hf Hf O O O O Hf O Hf O O O Hf O Hf Hf O O O O O Hf Hf Hf O O O Hf Hf O O Hf O Hf O O O Hf O Hf O O O O Hf O Hf O Ag Ag O O O O O O Ag Ag O O Sn O Sn Sn Sn O", "tags": "011011110011110001000010000011011101011110111101000011001110011110001010212112212221211212111111112222111222212212111221122122111222221121122211111111111111111111", "positions_angstrom": [[9.99, 1.163, 5.373], [8.913, 1.899, 11.774], [0.925, 7.704, 18.472], [6.334, 0.602, 7.163], [10.265, 8.355, 9.335], [4.397, 4.192, 17.897], [10.101, 9.597, 14.722], [2.138, 9.449, 10.016], [8.33, 4.993, 7.865], [7.31, 4.896, 9.129], [0.61, 1.768, 9.177], [5.799, 9.485, 9.288], [7.046, 1.194, 13.344], [0.102, 2.974, 10.148], [10.016, 8.405, 7.753], [2.273, 7.023, 6.983], [2.165, 5.665, 6.085], [3.22, 5.089, 17.054], [5.89, 4.426, 8.449], [10.462, 2.546, 6.162], [2.137, 4.033, 8.154], [7.879, 7.685, 5.939], [7.077, 7.34, 11.145], [8.198, 4.75, 6.248], [9.816, 9.944, 7.252], [5.176, 10.099, 6.611], [4.969, 8.501, 6.833], [7.59, 0.715, 6.144], [9.193, 3.266, 10.935], [7.106, 6.226, 9.978], [8.616, 7.689, 7.377], [0.477, 6.513, 12.676], [1.98, 5.789, 11.831], [0.527, 9.455, 10.236], [2.608, 6.528, 8.508], [7.926, 3.658, 9.998], [9.007, 10.452, 5.927], [6.052, 6.916, 12.32], [3.25, 4.931, 10.671], [8.623, 1.592, 13.333], [4.29, 7.955, 15.081], [3.49, 7.952, 6.388], [5.861, 0.235, 13.94], [0.227, 9.023, 11.767], [10.465, 0.41, 9.817], [1.816, 4.481, 12.889], [8.546, 9.016, 5.176], [2.988, 6.996, 12.327], [6.987, 0.029, 8.528], [0.841, 7.789, 7.032], [8.214, 6.169, 5.406], [1.482, 3.083, 5.801], [6.6, 8.756, 10.478], [9.962, 7.778, 12.473], [6.249, 7.796, 6.095], [5.566, 3.624, 7.05], [2.269, 5.205, 9.358], [4.684, 1.207, 14.544], [2.995, 0.872, 11.663], [2.477, 4.132, 6.569], [10.492, 2.224, 7.745], [9.509, 0.335, 13.897], [4.568, 10.482, 9.693], [2.236, 1.439, 9.201], [8.577, 7.472, 11.733], [5.664, 2.043, 7.363], [4.088, 3.887, 6.422], [4.992, 8.235, 8.421], [3.034, 0.315, 10.158], [6.736, 4.058, 6.002], [1.092, 5.732, 10.397], [9.41, 3.754, 5.818], [3.501, 0.471, 21.81], [9.611, 0.707, 19.873], [2.088, 5.728, 22.295], [5.491, 2.43, 20.108], [2.533, 2.527, 19.959], [8.709, 2.229, 23.775], [8.711, 9.225, 23.776], [0.911, 0.44, 18.483], [0.973, 0.478, 22.01], [6.224, 3.979, 22.01], [0.651, 9.229, 23.822], [6.474, 7.326, 19.436], [10.005, 0.477, 23.402], [8.232, 0.393, 18.465], [7.835, 2.05, 20.185], [2.089, 9.228, 22.296], [7.138, 4.567, 15.261], [8.71, 5.729, 23.778], [1.871, 4.324, 17.4], [0.966, 3.968, 19.191], [8.327, 7.624, 18.678], [10.394, 2.522, 20.126], [2.264, 5.449, 20.103], [7.325, 4.165, 17.88], [3.112, 7.277, 19.569], [8.69, 3.618, 16.167], [8.752, 7.472, 21.818], [3.459, 9.226, 23.768], [8.753, 0.473, 21.819], [0.65, 2.229, 23.823], [1.008, 9.318, 17.308], [6.86, 9.281, 20.268], [4.375, 3.952, 19.966], [6.225, 0.48, 22.01], [3.499, 3.975, 21.812], [0.971, 3.978, 22.007], [4.752, 7.478, 23.397], [9.501, 9.533, 16.276], [7.341, 9.229, 22.303], [2.087, 2.229, 22.295], [4.702, 8.342, 19.061], [5.898, 2.228, 23.824], [6.033, 6.903, 17.368], [5.113, 9.723, 12.876], [4.457, 0.777, 18.676], [4.752, 0.477, 23.396], [10.005, 3.977, 23.401], [2.758, 0.483, 19.472], [9.776, 3.583, 17.948], [0.974, 7.477, 22.009], [6.226, 7.479, 22.012], [8.503, 3.975, 19.566], [4.752, 3.978, 23.396], [5.899, 5.727, 23.824], [10.104, 5.342, 19.816], [4.68, 8.461, 16.95], [10.082, 9.337, 20.256], [7.339, 2.229, 22.302], [3.457, 2.226, 23.766], [3.459, 5.729, 23.767], [0.652, 5.727, 23.822], [10.004, 7.477, 23.401], [4.849, 5.953, 19.924], [9.842, 7.445, 19.796], [3.501, 7.474, 21.811], [7.429, 5.644, 20.231], [2.944, 9.504, 17.395], [8.75, 3.976, 21.819], [7.34, 5.729, 22.304], [5.899, 9.23, 23.823], [6.357, 0.589, 19.466], [7.886, 1.791, 16.115], [3.798, 3.27, 14.133], [3.302, 2.919, 11.361], [1.16, 9.65, 15.184], [9.651, 8.242, 13.994], [2.408, 9.16, 20.227], [6.123, 9.832, 17.591], [10.087, 4.941, 15.418], [6.595, 9.749, 15.026], [4.564, 1.501, 16.642], [2.587, 0.057, 13.682], [9.349, 4.52, 11.921], [3.287, 6.652, 17.553], [7.71, 10.423, 16.558], [4.045, 5.018, 15.636], [4.556, 7.832, 13.166], [10.39, 4.616, 13.564], [5.94, 5.034, 16.677], [9.239, 2.871, 14.158]]}, "structure_after_r2SCAN": {"cell_angstrom": [10.5, 10.5, 29.0], "elements": "O O O Si O O Si O O Si Si Si O O Si Si O Si O Si O Si Si Si O O Si O Si O O O Si Si O O Si O O Si O O Si O O O O O O O O O O Si O Si Si O O Si O O O O O O O O Si O O O O Hf Hf O O O O O O O O Hf Hf O O Hf O O O Hf O O O O Hf Hf O O O O Hf O Hf O O O Hf O Hf Hf O O O O O Hf Hf Hf O O O Hf Hf O O Hf O Hf O O O Hf O Hf O O O O Hf O Hf O Ag Ag O O O O O O Ag Ag O O Sn O Sn Sn Sn O", "tags": "011011110011110001000010000011011101011110111101000011001110011110001010212112212221211212111111112222111222212212111221122122111222221121122211111111111111111111", "positions_angstrom": [[9.99, 1.163, 5.373], [8.871, 1.898, 11.708], [0.512, 7.762, 18.428], [6.334, 0.602, 7.163], [10.252, 8.353, 9.336], [4.009, 4.294, 17.83], [9.831, 9.653, 14.683], [2.118, 9.435, 10.024], [8.33, 4.993, 7.865], [7.31, 4.896, 9.129], [0.606, 1.76, 9.17], [5.785, 9.497, 9.284], [6.837, 1.299, 13.141], [0.109, 2.97, 10.14], [10.016, 8.405, 7.753], [2.273, 7.023, 6.983], [2.165, 5.665, 6.085], [2.848, 5.165, 16.961], [5.89, 4.426, 8.449], [10.462, 2.546, 6.162], [2.137, 4.033, 8.154], [7.879, 7.685, 5.939], [7.021, 7.34, 11.136], [8.198, 4.75, 6.248], [9.816, 9.944, 7.252], [5.176, 10.099, 6.611], [4.969, 8.501, 6.833], [7.59, 0.715, 6.144], [9.177, 3.258, 10.882], [7.079, 6.211, 9.989], [8.616, 7.689, 7.377], [0.388, 6.527, 12.652], [1.895, 5.776, 11.8], [0.506, 9.454, 10.239], [2.608, 6.528, 8.508], [7.908, 3.626, 9.949], [9.007, 10.452, 5.927], [5.976, 6.933, 12.307], [3.18, 4.925, 10.68], [8.425, 1.64, 13.232], [4.081, 8.059, 14.954], [3.49, 7.952, 6.388], [5.684, 0.297, 13.735], [0.178, 9.044, 11.773], [10.453, 0.412, 9.818], [1.697, 4.484, 12.878], [8.546, 9.016, 5.176], [2.88, 7.008, 12.265], [6.987, 0.029, 8.528], [0.841, 7.789, 7.032], [8.214, 6.169, 5.406], [1.482, 3.083, 5.801], [6.57, 8.758, 10.472], [9.891, 7.801, 12.46], [6.249, 7.796, 6.095], [5.566, 3.624, 7.05], [2.234, 5.209, 9.347], [4.487, 1.238, 14.337], [2.921, 0.879, 11.641], [2.477, 4.132, 6.569], [10.492, 2.224, 7.745], [9.231, 0.354, 13.83], [4.544, 10.486, 9.682], [2.223, 1.416, 9.164], [8.514, 7.486, 11.72], [5.664, 2.043, 7.363], [4.088, 3.887, 6.422], [4.992, 8.235, 8.421], [3.007, 0.306, 10.142], [6.736, 4.058, 6.002], [1.03, 5.727, 10.356], [9.41, 3.754, 5.818], [3.011, 0.566, 21.698], [9.165, 0.807, 19.773], [1.598, 5.822, 22.182], [4.984, 2.461, 20.061], [2.072, 2.626, 19.848], [8.219, 2.324, 23.662], [8.221, 9.32, 23.663], [0.496, 0.549, 18.436], [0.483, 0.573, 21.897], [5.734, 4.074, 21.898], [0.161, 9.324, 23.709], [6.029, 7.402, 19.336], [9.515, 0.572, 23.29], [7.8, 0.467, 18.356], [7.359, 2.133, 20.056], [1.599, 9.322, 22.183], [6.778, 4.653, 15.168], [8.22, 5.824, 23.665], [1.496, 4.406, 17.304], [0.537, 4.064, 19.068], [7.896, 7.698, 18.59], [9.912, 2.641, 20.023], [1.812, 5.542, 19.996], [6.916, 4.195, 17.773], [2.658, 7.377, 19.461], [8.34, 3.699, 16.026], [8.262, 7.567, 21.705], [2.969, 9.32, 23.656], [8.263, 0.568, 21.706], [0.161, 2.323, 23.71], [0.584, 9.4, 17.293], [6.396, 9.39, 20.147], [3.935, 4.038, 19.878], [5.735, 0.575, 21.897], [3.01, 4.07, 21.699], [0.482, 4.072, 21.894], [4.263, 7.572, 23.284], [9.16, 9.579, 16.211], [6.851, 9.324, 22.19], [1.597, 2.324, 22.182], [4.274, 8.427, 18.982], [5.409, 2.323, 23.711], [5.61, 6.944, 17.307], [4.975, 9.745, 12.689], [4.021, 0.881, 18.48], [4.262, 0.572, 23.283], [9.515, 4.072, 23.288], [2.353, 0.59, 19.372], [9.375, 3.688, 17.833], [0.484, 7.572, 21.896], [5.736, 7.574, 21.899], [8.078, 4.054, 19.453], [4.263, 4.072, 23.283], [5.409, 5.822, 23.711], [9.663, 5.427, 19.724], [4.246, 8.488, 16.868], [9.63, 9.428, 20.137], [6.849, 2.324, 22.189], [2.968, 2.321, 23.653], [2.97, 5.824, 23.654], [0.162, 5.821, 23.709], [9.515, 7.572, 23.288], [4.39, 6.048, 19.861], [9.398, 7.517, 19.718], [3.012, 7.568, 21.698], [6.97, 5.707, 20.12], [2.519, 9.532, 17.357], [8.26, 4.071, 21.706], [6.85, 5.823, 22.191], [5.409, 9.325, 23.71], [5.912, 0.679, 19.318], [7.593, 1.854, 16.012], [3.61, 3.311, 14.067], [3.327, 2.914, 11.327], [0.867, 9.796, 15.187], [9.529, 8.255, 13.971], [1.968, 9.271, 20.126], [5.714, 9.878, 17.407], [9.78, 5.019, 15.328], [6.454, 9.833, 14.807], [4.123, 1.283, 16.389], [2.303, 0.064, 13.6], [9.292, 4.524, 11.855], [2.877, 6.737, 17.442], [7.358, 10.485, 16.438], [3.7, 5.092, 15.557], [4.443, 7.877, 13.057], [10.259, 4.657, 13.521], [5.562, 5.086, 16.588], [9.005, 2.917, 14.09]]}, "run_times": ["melt and quench of 2 cells with the learned potential PET-MAD, 64 runs (162 atoms): 2,588 to 4,811 s each on 4 vCPUs (AMD EPYC, Intel Xeon).", "r²SCAN relaxation, 127 runs (162 atoms): 123 to 1,212 s each on 16 vCPUs (AMD EPYC, Intel Xeon).", "HSE06 single point, 3 runs (162 atoms): 427 to 565 s each on 16 vCPUs (AMD EPYC)."]}